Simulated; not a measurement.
{"fragment": "CH3", "formula": "CH3", "covered_by": "CO*, 10 in the cell, or 9.4 a nm²", "face": "Rh(211)", "about": "Part of a network of reactions for the thermal atomic layer deposition of Rh on itself. The slab was cut from the crystal at rev-vdW-DF2's lattice (a = 3.811 Å), and is 8.4 Å thick, with its lowest 50% of atoms held. It has (111) terraces three atoms wide, between (100) steps. In rev-vdW-DF2's tests of this slab with Cl, CO and an adatom, a finer k-mesh than the energies' moved an energy of adsorption by up to 0.02 eV (1.3%), a wider cell (where the site was the same) by 0.006 eV (0.4%), and more held layers by 0.03 eV (1.7%), where the percentages are of those energies' mean size. The clean slab has no moment in rev-vdW-DF2, but r²SCAN+rVV10 has a magnetic state that is 2 meV an atom lower, which isn't used.", "method": "Plane-wave PAW DFT in our DFT code. rev-vdW-DF2 made the structures and vibrations, from starts that learned potentials proposed, and r²SCAN+rVV10, optB88-vdW and RPBE are single points on those structures. optB88-vdW is close kin to rev-vdW-DF2, so their agreement shows little. RPBE has no dispersion, so it binds large fragments too weakly, to the slab and to each other. A star marks what is adsorbed. Energies are electronic, with no zero-point energy unless they say so. PET-MAD ran with D3 dispersion. The slab is Rh72, with its lowest 36 atoms held, in a cell of 1.07 nm² by 25 Å, with a dipole correction. Its k-mesh is 2×2 shifted for structures and 3×3 for energies, which are extrapolated from a Gaussian smearing of 0.2 eV. Each energy had a search for lower electronic states. rev-vdW-DF2's also tested for a magnet, and the other methods have spin only where it found one. In a bond or a structure the slab's atoms are marked (s) and the layer's (l), and z is from the slab's highest atom under the layer alone. Atoms count as bonded within 1.22 times the sum of their covalent radii plus 0.1 Å, and hollows of different stacking aren't told apart. Wavenumbers are with the slab held still, so by the reduced mass the stretch of a bond to one of its atoms is too low, by up to about half where that atom is much the lighter. The layer is held still too, so the stretch of a heavy atom's bond to one of its light atoms can be several times too low. The layer's copies are spectators, and whatever the equation names is added to them. Every structure has that same count, which stay whole on the slab but are arranged anew, and its energy is taken against the layer alone, as its own search arranged it, which needn't be the lowest way. What is added can squeeze the spectators into the rest of a small cell, which can cost more than on a wide face at this coverage. Only a metal atom that is added, bare or in a complex, may bond to spectators, and not if one of its ligands is their like. Any other bond to one counts as another species, and so as another step. Whether such a layer would form, or last at a process's temperature, isn't tested here.", "the_layer_alone_in_rev-vdW-DF2": {"copies_by_their_bonds": {"C to 2 Rh": 7, "C to 1 Rh": 2, "C to 3 Rh": 1}}, "known_errors": ["Against 9 binding energies of H, O and small molecules on Ru, Rh and Ir, derived from measurements, the mean absolute error was 0.33 eV (29% of the mean size) in rev-vdW-DF2, 0.49 (43%) in r²SCAN+rVV10, 0.33 (29%) in optB88-vdW and 0.29 (25%) in RPBE. In rev-vdW-DF2, all of them were too strong. RPBE's error is mostly that of NH₃ and two alkanes, which it binds too weakly or not at all. In rev-vdW-DF2, 7 differences between them of over 0.2 eV (0.61 on average) were 25% off, and 100% had the right sign. So rev-vdW-DF2 missed our pass mark (0.2 eV and 25%, with differences under 50% off and 85% right in sign). Trends between faces are barely tested. No measured case had a halogen, a precursor or a large ligand, or was on Mo or a compound.", "That check is of clean faces. Among spectators only two values were checked, water's binding among O on Ru and CO's barrier to burning among O on Rh (with 0.44 of a layer, against the measured 0.5), and the mean absolute error was 0.18 eV (20% of the mean size) in rev-vdW-DF2, 0.33 (37%) in r²SCAN+rVV10, 0.18 (21%) in optB88-vdW and 0.27 (30%) in RPBE. These are too few for a pass.", "A lower arrangement may exist. A fragment that is no step's reactant has seldom had such a start.", "Of 161 random states and tops on covered faces, a search twice as long from another seed found one lower by over 0.1 eV for 29 (18%), by 1.12 eV at most, and only a higher one for 25. It found one for 1 of the 2 that had none.", "In 14 random cases with no spin in the narrower cells, VASP's r²SCAN+rVV10 gave the saddles' heights over their two ends within 0.008 eV of this program's on average (1.0% of their mean size), and 0.04 eV at worst."], "search": "The learned potential PET-MAD relaxed 68 starts, and then 32 changes to the lowest. Some were set aside, as it bonded to a spectator (21 starts). Another learned potential relaxed the lowest again. DFT relaxed 5 of the proposed structures.", "reaction": "CH3(g) → CH3*", "its_energy_eV": {"covered": {"rev-vdW-DF2": -1.67, "r²SCAN+rVV10": -1.59, "optB88-vdW": -1.59, "RPBE": -0.59, "range": "1.08 eV, 79% of their mean size (0.08 eV without RPBE)", "signs": "agree"}, "clean": {"rev-vdW-DF2": -2.43, "r²SCAN+rVV10": -2.4, "optB88-vdW": -2.35, "RPBE": -1.88}}, "rise_from_the_clean_face_eV": {"rev-vdW-DF2": 0.76, "r²SCAN+rVV10": 0.81, "optB88-vdW": 0.75, "RPBE": 1.29, "range": "0.54 eV, 60% of their mean size (0.06 eV without RPBE)", "signs": "agree"}, "in_rev-vdW-DF2": {"bonded": "C to 1 Rh", "bonded_on_the_clean_face": "C to 2 Rh; H to 1 Rh", "bonds_to_the_slab_Å": {"C1–Rh(s)": [2.1]}, "own_bonds_Å": {"C1–H2": 1.09, "C1–H3": 1.1, "C1–H4": 1.1}, "bader_charge_e": -0.04, "bader_charges_e": {"C1": -0.15, "H2": 0.03, "H3": 0.04, "H4": 0.04}, "work_function_eV": {"the_layer_alone": 6.87, "with_it": 6.91}, "wavenumbers_cm-1": "121 161 197 438 657 665 1121 1365 1370 2947 3043 3080", "to_the_nearest_spectators_Å": ["H2–C(l) 2.55", "H4–O(l) 2.93", "H3–O(l) 3.04"], "structure_Å": "C1 0.00 0.00 1.20; H2 -0.67 -0.86 1.16; H3 -0.49 0.85 1.69; H4 0.94 -0.26 1.71; Rh(s) 0.44 0.55 -0.78; C(l) -2.30 -2.80 1.45; O(l) 3.06 -2.28 1.86; O(l) -2.76 2.86 1.89"}, "run_times": ["a search for a fragment's layers with the learned potential PET-MAD (116 atoms): 4,606 s on 16 vCPUs (AMD EPYC).", "anneals by molecular dynamics, and relaxations with a learned potential, and not DFT (92 atoms): 106 s on one shared H100.", "relaxations with a learned potential, and not DFT, 2 runs (92 to 96 atoms): 1 to 2 s each on one shared H100.", "rev-vdW-DF2 relaxation of a slab in our DFT code, 10 runs (92 to 96 atoms): 104 to 651 s each on 16 vCPUs (AMD EPYC, Intel Xeon).", "rev-vdW-DF2 single point on a slab in our DFT code, with a search for lower electronic states, 4 runs (92 to 96 atoms): 31 to 668 s each on 16 vCPUs (AMD EPYC).", "a search for a fragment's poses with the learned potential PET-MAD (76 atoms): 117 s on 16 vCPUs (AMD EPYC).", "a search for a fragment's poses among spectators with the learned potential PET-MAD (96 atoms): 459 s on 16 vCPUs (Intel Xeon).", "r²SCAN+rVV10 single point on a slab in our DFT code, with a search for lower electronic states, 2 runs (92 to 96 atoms): 217 to 468 s each on 16 vCPUs (AMD EPYC, Intel Xeon).", "optB88-vdW single point on a slab in our DFT code, with a search for lower electronic states, 2 runs (92 to 96 atoms): 52 to 137 s each on 16 vCPUs (AMD EPYC, Intel Xeon).", "RPBE single point on a slab in our DFT code, with a search for lower electronic states, 2 runs (92 to 96 atoms): 66 to 92 s each on 16 vCPUs (AMD EPYC).", "rev-vdW-DF2 force constants of an adsorbate by finite differences in our DFT code (96 atoms): 636 s on 16 vCPUs (Intel Xeon)."]}